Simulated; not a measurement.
{"formula": "Sr2Pt3ZnGe4", "space_group": "P-4m2", "property": "electric field gradients and quadrupole couplings", "method": {"name": "r²SCAN", "program": "dft", "known_error": "These runs use's own PAW data, which differ from the ground state's."}, "notes": ["The gradients are for atoms at rest. Vzz is the tensor's principal value of largest size. A coupling is the size of eQVzz/h, for the isotope's tabulated quadrupole moment Q (Stone, IAEA, INDC(NDS)-0833, 2021). A site's number counts its element's sites in the structure's order.", "Spin–orbit coupling is left out, which can move the gradients at and beside Pt. In our tests it moved some heavy elements' by next to nothing, and Bi's in Bi₂Se₃ by over half."], "caution": "Some of these results are doubtful; see the notes after them.", "structure": {"cell": {"a": 4.39, "c": 10.24}, "sites": [["Sr", "2g", 0, 0.5, 0.2504], ["Pt", "1a", 0, 0, 0], ["Pt", "2g", 0, 0.5, 0.6205], ["Zn", "1b", 0.5, 0.5, 0], ["Ge", "1c", 0.5, 0.5, 0.5], ["Ge", "1d", 0, 0, 0.5], ["Ge", "2g", 0, 0.5, 0.8669]], "relaxed_in": "r²SCAN", "starting_structure": "a calculated one from the Alexandria database"}, "values": {"sites": {"Sr": {"Vzz_1e21_V_per_m2": 2.1, "asymmetry": 0.8, "isotope": "87Sr", "quadrupole_coupling_size_MHz": 15.5, "highest_NQR_line_MHz": 2.44}, "Pt1": {"Vzz_1e21_V_per_m2": 2.36, "asymmetry": 0.0, "Vzz_axis": "along c"}, "Pt2": {"Vzz_1e21_V_per_m2": -3.26, "asymmetry": 0.49, "Vzz_axis": "along c (towards a neighbouring Ge)"}, "Zn": {"Vzz_1e21_V_per_m2": -1.25, "asymmetry": 0.0, "isotope": "67Zn", "quadrupole_coupling_size_MHz": 3.68, "highest_NQR_line_MHz": 1.1}, "Ge1": {"Vzz_1e21_V_per_m2": -6.67, "asymmetry": 0.0, "isotope": "73Ge", "quadrupole_coupling_size_MHz": 31.6, "highest_NQR_line_MHz": 5.27}, "Ge2": {"Vzz_1e21_V_per_m2": -6.05, "asymmetry": 0.0, "isotope": "73Ge", "quadrupole_coupling_size_MHz": 28.7, "highest_NQR_line_MHz": 4.78}, "Ge3": {"Vzz_1e21_V_per_m2": 1.17, "asymmetry": 0.8, "isotope": "73Ge", "quadrupole_coupling_size_MHz": 5.52, "highest_NQR_line_MHz": 0.871}}}, "ground_state": {"method": "r²SCAN", "program": "dft", "energy_above_hull_meV_per_atom": 11, "magnetic_order": "none"}, "notes_on_the_results": {"notes": ["At Pt1, a coarser mesh of k-points changes the gradient by 14%.", "At Pt2, a coarser mesh of k-points changes the gradient by 5%.", "By Löwdin's projections in the DFT code, Pt1's d orbitals hold 9.07 electrons, and dxy + dx²−y² − (dxz + dyz)/2 − dz² is +0.02, with z along the axis of Vzz; Pt2's d orbitals hold 8.96 electrons, and dxy + dx²−y² − (dxz + dyz)/2 − dz² is −0.08, with z along the axis of Vzz. These counts move charge from anions to cations, so they compare only between sites with like neighbours, and to about 0.03 electron. A positive imbalance makes Vzz more positive, but uneven p orbitals, which aren't counted, often outweigh it.", "The gradient at Pt1 and Pt2 is what is left of large parts that cancel.", "At Sr, Zn, Ge1, Ge2 and Ge3, a coarser mesh of k-points may change the gradient by up to a quarter, or by 0.04 × 10²¹ V/m² where it is small.", "We haven't compared a gradient at Pt1 and Pt2 with measurement, so the known error doesn't cover it.", "Where the asymmetry is near 1, Vzz's sign and axis say little."]}, "run_times": {"this_property": ["r²SCAN single point with electric field gradients (10 atoms, 2,028 k-points): 2.5 min on 4 vCPUs (Intel Xeon).", "r²SCAN single point with electric field gradients on a coarser k-mesh as a check (10 atoms, 968 k-points): 1.7 min on 4 vCPUs (Intel Xeon).", "r²SCAN single point (10 atoms, 432 k-points): 46 s on 4 vCPUs (AMD EPYC).", "Together these used 20 vCPU-minutes."]}}